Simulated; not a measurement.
{"formula": "YAu2Al2", "space_group": "P4/nmm", "property": "electric field gradients and quadrupole couplings", "method": {"name": "r²SCAN", "program": "dft", "known_error": "These runs use's own PAW data, which differ from the ground state's."}, "notes": ["The gradients are for atoms at rest. Vzz is the tensor's principal value of largest size. A coupling is the size of eQVzz/h, for the isotope's tabulated quadrupole moment Q (Stone, IAEA, INDC(NDS)-0833, 2021). A site's number counts its element's sites in the structure's order.", "Spin–orbit coupling is left out, which can move the gradients at and beside Au. In our tests it moved some heavy elements' by next to nothing, and Bi's in Bi₂Se₃ by over half."], "caution": "Some of these results are doubtful; see the notes after them.", "values": {"sites": {"Y": {"Vzz_1e21_V_per_m2": 3.2, "asymmetry": 0.0}, "Au1": {"Vzz_1e21_V_per_m2": -10.7, "asymmetry": 0.0, "Vzz_axis": "along c", "isotope": "197Au", "quadrupole_coupling_size_MHz": 142, "highest_NQR_line_MHz": 70.9}, "Au2": {"Vzz_1e21_V_per_m2": 7.48, "asymmetry": 0.0, "Vzz_axis": "along c (towards a neighbouring Al)", "isotope": "197Au", "quadrupole_coupling_size_MHz": 98.9, "highest_NQR_line_MHz": 49.4}, "Al1": {"Vzz_1e21_V_per_m2": -0.42, "asymmetry": 0.0, "isotope": "27Al", "quadrupole_coupling_size_MHz": 1.48, "highest_NQR_line_MHz": 0.444}, "Al2": {"Vzz_1e21_V_per_m2": -0.19, "asymmetry": 0.0, "isotope": "27Al", "quadrupole_coupling_size_MHz": 0.669, "highest_NQR_line_MHz": 0.201}}}, "structure": {"origin_choice": 2, "cell": {"a": 4.31, "c": 10.477}, "sites": [["Y", "2c", 0.25, 0.25, 0.249], ["Au", "2a", 0.75, 0.25, 0], ["Au", "2c", 0.25, 0.25, 0.6335], ["Al", "2b", 0.75, 0.25, 0.5], ["Al", "2c", 0.25, 0.25, 0.8681]], "relaxed_in": "r²SCAN", "starting_structure": "a calculated one from the Alexandria database"}, "ground_state": {"method": "r²SCAN", "program": "dft", "energy_above_hull_meV_per_atom": 0, "magnetic_order": "none"}, "notes_on_the_results": {"notes": ["By Löwdin's projections in the DFT code, Au1's d orbitals hold 9.60 electrons, and dxy + dx²−y² − (dxz + dyz)/2 − dz² is +0.02, with z along the axis of Vzz; Au2's d orbitals hold 9.53 electrons, and dxy + dx²−y² − (dxz + dyz)/2 − dz² is +0.01, with z along the axis of Vzz. These counts move charge from anions to cations, so they compare only between sites with like neighbours, and to about 0.03 electron. A positive imbalance makes Vzz more positive, but uneven p orbitals, which aren't counted, often outweigh it.", "The gradient at Au1 and Au2 is less sure than the known error says. Those of linear gold(I) were 11 to 38% too small, and those of square-planar gold(III) up to 1.9 mm/s off, most of all where the measured one is near zero.", "At Y, Al1 and Al2, a coarser mesh of k-points may change the gradient by up to a quarter, or by 0.04 × 10²¹ V/m² where it is small."]}, "run_times": {"this_property": ["r²SCAN single point with electric field gradients (10 atoms, 2,000 k-points): 2.0 min on 4 vCPUs (Intel Xeon).", "r²SCAN single point with electric field gradients on a coarser k-mesh as a check (10 atoms, 968 k-points): 64 s on 4 vCPUs (Intel Xeon).", "r²SCAN single point (10 atoms, 432 k-points): 15 s on 4 vCPUs (AMD EPYC).", "Together these used 13 vCPU-minutes."]}}